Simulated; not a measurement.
{"material": "amorphous Si₆₉La₂₁Al₁₀ oxynitride with 50% N", "nominal_atomic_percent": {"Al": 4.04, "La": 8.48, "N": 29.81, "O": 29.81, "Si": 27.87}, "how_its_cells_were_made": "The learned potential PET-MAD-S 1.6 cooled 6 melts of about 101 atoms (starting temperature 3700 to 4200 K) at 82 to 93 K/ps, with its pressure corrected to DFT's, to 45% of their starting temperature, and then to 300 K in a few ps. VASP, in r²SCAN+rVV10 without spin, then relaxed each glass's atoms and volume at 0 K. Springs kept the hot anions from pairing. So fast a quench leaves more disorder than a real glass has, and the composition may really crystallise or unmix.", "cell": "Number 4 of 6. One cell's values scatter about the glass's.", "atoms_in_the_cell": {"Al": 4, "La": 9, "N": 29, "O": 30, "Si": 27}, "structure": {"method": "A learned potential's quench, last relaxed in r²SCAN+rVV10 by our DFT code.", "cubic_cell_side_angstrom": 10.874, "positions_angstrom": {"Al": [[6.19, 2.92, 10.43], [10.31, 1.33, 2.26], [8.57, 7.41, 7.89], [7.59, 2.48, 8.07]], "La": [[6.19, 6.05, 9.79], [4.72, 1.21, 6.08], [6.86, 0.12, 0.43], [0.56, 6.64, 0.22], [9.09, 5.72, 3.29], [3.04, 6.63, 7.75], [1.97, 2.64, 7.79], [3.81, 2.25, 1.78], [0.92, 9.42, 3.66]], "N": [[9.01, 9.79, 10.65], [7.22, 8.26, 9.02], [8.31, 9.96, 5.26], [7.51, 1.69, 6.35], [0.58, 5.41, 2.61], [4.93, 8.95, 2.63], [4.62, 8.49, 7.49], [5.39, 6.61, 2.4], [9.06, 7.34, 6.11], [5.01, 4.33, 0.42], [2.13, 4.2, 0.68], [9.93, 8.35, 8.65], [6.75, 10.79, 2.93], [2.09, 3.19, 3.72], [0.19, 7.27, 4.37], [1.07, 8.07, 6.8], [4.41, 4.16, 3.15], [7.76, 8.2, 3.45], [0.55, 10.34, 9.03], [0.34, 2.78, 1.6], [9.5, 10.39, 2.64], [9.02, 3.94, 4.97], [5.21, 10.1, 9.74], [3.88, 3.72, 6.07], [7.22, 4.55, 2.28], [9.21, 3.47, 7.83], [10.51, 4.49, 10.14], [0.36, 0.17, 0.94], [2.44, 7.55, 2.81]], "O": [[7.29, 1.66, 9.61], [10.84, 8.43, 1.54], [2.28, 1.3, 5.71], [6.92, 2.44, 3.91], [3.61, 0.96, 8.13], [6.51, 10.36, 7.33], [10.85, 5.45, 6.57], [1.67, 7.79, 9.36], [2.44, 5.58, 4.72], [3.03, 4.19, 9.08], [8.74, 2.1, 2.03], [4.72, 1.76, 10.42], [4.22, 7.52, 4.86], [6.92, 8.42, 0.82], [8.9, 6.95, 0.19], [0.98, 2.02, 9.94], [5.15, 9.91, 5.11], [6.6, 7.81, 5.9], [5.24, 5.65, 7.65], [8.96, 10.85, 7.88], [5.84, 3.15, 8.05], [2.76, 0.21, 10.55], [6.3, 2.26, 1.32], [0.32, 1.11, 3.88], [0.4, 2.95, 5.96], [8.48, 5.87, 8.62], [4.15, 0.67, 3.48], [6.54, 4.18, 5.82], [3.73, 6.33, 10.16], [7.61, 4.09, 10.02]], "Si": [[7.89, 0.06, 6.62], [7.98, 8.25, 5.21], [5.32, 4.23, 6.9], [8.15, 8.25, 10.54], [4.11, 0.47, 9.61], [1.16, 0.38, 10.36], [3.47, 4.77, 10.55], [8.11, 10.04, 3.51], [6.37, 8.03, 2.34], [0.62, 3.36, 0.03], [1.48, 6.42, 3.64], [0.72, 8.63, 8.36], [7.4, 2.86, 2.4], [1.3, 3.94, 2.32], [5.55, 4.91, 2.14], [5.1, 8.42, 5.89], [7.6, 3.06, 5.25], [9.72, 9.98, 9.03], [5.25, 10.36, 3.48], [9.98, 4.01, 6.36], [10.77, 7.08, 6.02], [4.07, 7.55, 3.16], [10.11, 9.82, 1.16], [9.07, 4.47, 9.23], [3.36, 4.21, 4.47], [1.24, 2.1, 4.76], [5.84, 9.26, 8.44]]}}, "density": {"method": "The volume that VASP's r²SCAN+rVV10 gave after the learned potential's quench.", "known_error": "It was 4% from the measured density (root mean square) in 45 oxide glasses and dense films.", "g_per_cm3": 3.88}, "thermal_conductivity": {"method": "Calculated by the harmonic theory of Allen and Feldman, in r²SCAN+rVV10 without spin, by our plane-wave PAW DFT code. That relaxed the cell's atoms again at its volume, to 0.003 eV/Å, and found its force constants by perturbation theory, at 500 eV and Γ. They were interpolated to 4×4×4 wavevectors, with the long-ranged forces of the Born charges. A mode's diffusivity sums its couplings to the others by the heat flux, and we gave that sum's delta function a Gaussian's standard deviation of 1.5 meV, which is four spacings of the lower half of the modes. The modes have Bose–Einstein statistics, and the structure is frozen at every temperature. Anharmonicity, the long free paths of sound waves, any electrons' heat and a film's interfaces are left out.", "known_error": "It usually reads low, and it failed its check on films. For about 55 bulk oxide glasses at room temperature, it gave a median 0.8 of the measured value, and 0.65 to 1.1 for eight in ten. About a quarter of those were measured as diffusivities, which we multiplied by our own heat capacities. For 19 oxide and nitride films the median was 0.8 too, but that range was 0.5 to 1.6, and it predicted the changes between one laboratory's films no better than assuming none. In–Zn and In–Ga–Zn oxides read 0.45 to 0.75, and no oxide of Hf or Zr could be checked. Other temperatures are nearly unchecked, and the cold values can be much lower still, as Si₃N₄'s was at 100 K.", "at_300_k_w_per_m_k": 0.834, "along_x_y_and_z_at_300_k_w_per_m_k": [0.845, 0.752, 0.905], "by_temperature_w_per_m_k": {"100 K": 0.35, "150 K": 0.526, "200 K": 0.66, "250 K": 0.759, "300 K": 0.834, "400 K": 0.934, "500 K": 0.995, "600 K": 1.03}}, "dielectric_response": {"method": "Perturbation theory in r²SCAN+rVV10 by our DFT code, on a shifted 2×2×2 mesh, with the ions' part from the harmonic modes at Γ. One soft mode can dominate that part in a cell.", "known_error": "These weren't themselves checked against measurements. In 356 oxide cells both constants were a median 2% above those of a method in VASP, whose static constant erred by about 25% against measured oxides. That one was 1.6 to 1.8 times too high for five of nine films with much La or Zr, and only 0.4 to 0.6 of the four highest measured constants, those of Nb₂O₅, SrTa₂O₆, LaLuO₃ and a bismuth borate.", "electronic_dielectric_constant": 3.68, "static_dielectric_constant": 11.5, "mean_born_charges_e": {"Al": 2.88, "La": 4.03, "N": -2.43, "O": -2.11, "Si": 3.18}}, "run_times": ["r²SCAN+rVV10 relaxation, perturbation theory with a field and Allen–Feldman sums in our DFT code (99 atoms): 464 s on 16 vCPUs (AMD EPYC)."]}